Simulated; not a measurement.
{"formula": "Rb5Rh2O6", "space_group": "C2/c", "property": "electric field gradients and quadrupole couplings", "method": {"name": "r²SCAN", "program": "dft", "known_error": "In our tests on 74 crystals, none a known magnet or with a U, 83 quadrupole couplings lay typically 10% from the measured ones, but small ones can be far off, and in four salts with nearly degenerate d orbitals Fe's Mössbauer splittings were mostly 1.6 to 3 times too large."}, "notes": ["The gradients are for atoms at rest. Vzz is the tensor's principal value of largest size. A coupling is the size of eQVzz/h, for the isotope's tabulated quadrupole moment Q (Stone, IAEA, INDC(NDS)-0833, 2021). A site's number counts its element's sites in the structure's order.", "The gradients are those of the magnetic state, whose order, uneven filling of the orbitals or slight distortion can give a site a gradient or an asymmetry that the structure's symmetry forbids. Where it makes a site's atoms differ, the largest is given. An NQR line leaves out the hyperfine field of that order, which would split it.", "The remaining notes are on the crystal's structure and ground state.", "r²SCAN can choose the wrong magnetic order, or give one to a crystal that really has none."], "caution": "Some of these results are doubtful; see the notes after them.", "values": {"sites": {"Rb1": {"Vzz_1e21_V_per_m2": -6.51, "asymmetry": 0.02, "Vzz_axis": "towards a neighbouring O", "isotope": "87Rb", "quadrupole_coupling_size_MHz": 21.0, "highest_NQR_line_MHz": 10.5}, "Rb2": {"Vzz_1e21_V_per_m2": 8.47, "asymmetry": 0.34, "Vzz_axis": "at 81° to its shortest bond (to O)", "isotope": "87Rb", "quadrupole_coupling_size_MHz": 27.4, "highest_NQR_line_MHz": 13.9}, "Rb3": {"Vzz_1e21_V_per_m2": 6.41, "asymmetry": 0.69, "Vzz_axis": "at 81° to its shortest bond (to O)", "isotope": "87Rb", "quadrupole_coupling_size_MHz": 20.7, "highest_NQR_line_MHz": 11.1}, "Rh": {"Vzz_1e21_V_per_m2": -8.84, "asymmetry": 0.44}, "O1": {"Vzz_1e21_V_per_m2": -4.55, "asymmetry": 0.65, "isotope": "17O", "quadrupole_coupling_size_MHz": 2.82, "highest_NQR_line_MHz": 0.789}, "O2": {"Vzz_1e21_V_per_m2": -2.27, "asymmetry": 0.85, "isotope": "17O", "quadrupole_coupling_size_MHz": 1.4, "highest_NQR_line_MHz": 0.38}, "O3": {"Vzz_1e21_V_per_m2": -4.38, "asymmetry": 0.72, "isotope": "17O", "quadrupole_coupling_size_MHz": 2.71, "highest_NQR_line_MHz": 0.751}}}, "structure": {"cell": {"a": 11.39, "b": 7.248, "c": 13.529, "beta": 93.36}, "sites": [["Rb", "4e", 0, 0.1061, 0.25], ["Rb", "8f", 0.0759, 0.2196, 0.5226], ["Rb", "8f", 0.1694, 0.4976, 0.819], ["Rh", "8f", 0.2084, 0.3906, 0.0769], ["O", "8f", 0.0638, 0.4039, 0.1346], ["O", "8f", 0.1595, 0.1538, 0.0097], ["O", "8f", 0.2202, 0.1019, 0.3667]], "relaxed_in": "r²SCAN", "starting_structure": "a calculated one from the Alexandria database"}, "ground_state": {"method": "r²SCAN", "program": "dft", "energy_above_hull_meV_per_atom": 9, "magnetic_order": "antiferromagnetic"}, "notes_on_the_results": {"notes": ["Where the asymmetry is near 1, Vzz's sign and axis say little.", "The remaining notes are on the crystal's structure and ground state.", "Without a U, the gap in r²SCAN of a compound with moments on an open d shell can be several times too narrow.", "The ground state leaves out spin–orbit coupling, which is strong on Rh, and can change or remove the moments, and with them the order and any gap."]}, "run_times": {"this_property": ["r²SCAN single point with electric field gradients (52 atoms, 36 k-points, spin-polarised): 94 s on 16 vCPUs (Intel Xeon)."]}}